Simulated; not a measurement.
{"formula": "Sc2CoPdC", "space_group": "P4/mmm", "property": "Bader charges", "method": {"name": "r²SCAN, with Bader's analysis of the density", "program": "our DFT code", "known_error": "In our tests on over 100 crystals, our DFT code's and VASP's mean charges of an element differed by 0.01 e in the median, and by about 0.3 e at most, in perchlorates, where our DFT code's match a calculation with all the electrons."}, "notes": ["A Bader charge is not an oxidation state: in a salt it's usually smaller, and in an alloy it also counts how the atoms share the space.", "Our own script averages the atoms' charges, and gives any maximum of the density on a bond between two like atoms of a non-metal or metalloid to those atoms.", "Electrons between the atoms, as in an electride, count as an atom's unless the density has a maximum there.", "The remaining notes are on the crystal's structure and ground state.", "r²SCAN puts the magnetic metals Cr, Fe and Co too low in energy beside many of their compounds, so one that has been made can seem unstable, most of all where that element is among its competing phases.", "r²SCAN can give a metal moments that are too large, or that the real one lacks, and can choose the wrong order."], "structure": {"cell": {"a": 4.576, "c": 3.565}, "sites": [["Sc", "2e", 0, 0.5, 0.5], ["Co", "1a", 0, 0, 0], ["Pd", "1c", 0.5, 0.5, 0], ["C", "1b", 0, 0, 0.5]], "relaxed_in": "r²SCAN", "starting_structure": "a calculated one from the Alexandria database"}, "values": {"mean_charges_e": {"Sc": 1.66, "Co": -0.07, "Pd": -1.53, "C": -1.72}, "mean_basin_volumes_Å3": {"Sc": 10.5, "Co": 14.8, "Pd": 26.2, "C": 12.5}}, "ground_state": {"method": "r²SCAN", "program": "our DFT code", "energy_above_hull_meV_per_atom": 26, "magnetic_order": "antiferromagnetic"}, "run_times": {"this_property": ["Our DFT code, r²SCAN single point with Bader charges (10 atoms, 576 k-points, spin-polarised): 51 s on 4 vCPUs (AMD EPYC)."]}}